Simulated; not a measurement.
{"formula": "Cu4HfSe4", "space_group": "I-42m", "property": "band gap under pressure", "method": {"name": "r²SCAN, from cells of slightly less and more volume with the shape and atoms relaxed, at 0 K", "program": "dft", "known_error": "In our tests of r²SCAN on nine mostly stiff crystals without moments, the gap's dE/d ln V was on average 1.0 eV from the measured one and its dE/dP 7 meV per GPa, though a soft crystal's error per GPa can be many times that."}, "notes": ["The slopes leave out spin–orbit coupling, which can change them.", "The remaining notes are on the crystal's structure and ground state.", "r²SCAN puts Cu's and Ag's filled d levels too high, so such a compound's gap is typically 0.6 to 1.1 eV too narrow, and can close."], "values": {"gap_slope_with_pressure_meV_per_GPa": 36.9, "gap_slope_with_log_volume_eV": -2.45, "least_direct_gap_slope_with_log_volume_eV": -2.45, "hydrostatic_bulk_modulus_GPa": 66.3}, "structure": {"cell": {"a": 5.704, "c": 11.436}, "sites": [["Cu", "4c", 0, 0.5, 0], ["Cu", "4e", 0, 0, 0.2449], ["Hf", "2a", 0, 0, 0], ["Se", "8i", 0.2446, 0.2446, 0.3729]], "relaxed_in": "r²SCAN", "starting_structure": "a calculated one from the Alexandria database"}, "ground_state": {"method": "r²SCAN", "program": "dft", "energy_above_hull_meV_per_atom": 48, "band_gap_eV": 1.54, "band_gap_with_spin_orbit_eV": 1.54, "magnetic_order": "none"}, "notes_on_the_results": {"notes": ["With 2% less and more volume (steps of 0.02 in ln V), and the shape and atoms relaxed, the pressure changes by +1.41 and −1.25 GPa, which is a bulk modulus of 66.3 GPa. Each 1% of volume changes a by 0.35% and c by 0.31%.", "The r²SCAN gap changes by +51 meV when squeezed and by −47 meV when stretched, so dE/d ln V is −2.45 eV and dE/dP is 36.9 meV per GPa.", "The gap stays direct, so the least direct gap has nearly the same slope."]}, "run_times": {"this_property": ["r²SCAN relaxation in a fixed cell, 5 runs (9 atoms, 200 k-points): from 33 s (3 steps) to 41 s (4 steps) on 4 vCPUs (AMD EPYC), summing to 3.0 min.", "r²SCAN single point with band energies, 3 runs (9 atoms, 75 k-points, bands at 37 k-points): 17 to 19 s each on 4 vCPUs (AMD EPYC), summing to 54 s.", "Together these used 16 vCPU-minutes."]}}